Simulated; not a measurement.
{"formula": "C4H14Br4N2Pb", "space_group": "P-1", "property": "surface energy and band edges", "of": {"face": "(1 1 2)", "termination": "half a plane of Br, with half a plane of Br at 0.61 Å and H7Br at 1.36 Å beneath it as cut"}, "method": {"name": "r²SCAN+rVV10 on a slab", "program": "dft"}, "notes": ["The cut isn't flat, but goes round some atoms.", "The slab is bare and stoichiometric. A learned potential (PET-OMat) chose its cut and starting positions, from which r²SCAN+rVV10 relaxed it.", "The values leave out spin–orbit coupling.", "The remaining notes are on the crystal's structure and ground state.", "Without spin–orbit coupling, the gap in r²SCAN+rVV10 of a halide of Tl or Pb is typically about 10% too narrow.", "With spin–orbit coupling a gap in r²SCAN+rVV10 is usually too narrow, so it needn't be nearer the real one than the gap without."], "caution": "Some of these results are doubtful; see the notes after them.", "values": {"surface_energy_J_per_m2": null, "ionisation_energy_eV": null, "electron_affinity_eV": null}, "structure": {"cell": {"a": 7.983, "b": 8.365, "c": 10.508, "alpha": 78.48, "beta": 70.29, "gamma": 89.08}, "sites": [["N", "2i", 0.0865, 0.4929, 0.7442], ["N", "2i", 0.3509, 0.9966, 0.2641], ["H", "2i", 0.0285, 0.4693, 0.2754], ["H", "2i", 0.0743, 0.3673, 0.7712], ["H", "2i", 0.0918, 0.5397, 0.8263], ["H", "2i", 0.1325, 0.734, 0.5108], ["H", "2i", 0.2127, 0.8001, 0.6296], ["H", "2i", 0.2217, 0.947, 0.2948], ["H", "2i", 0.2583, 0.4647, 0.551], ["H", "2i", 0.3443, 0.1209, 0.2342], ["H", "2i", 0.3631, 0.5318, 0.6574], ["H", "2i", 0.3624, 0.034, 0.4509], ["H", "2i", 0.4268, 0.9515, 0.1797], ["H", "2i", 0.4495, 0.7097, 0.3589], ["H", "2i", 0.4291, -0.0092, 0.6744], ["H", "2i", 0.4734, 0.2394, 0.5163], ["Pb", "1a", 0, 0, 0], ["Pb", "1e", 0.5, 0.5, 0], ["C", "2i", 0.2419, 0.7231, 0.5525], ["C", "2i", 0.2495, 0.5471, 0.6211], ["C", "2i", 0.4202, 0.7817, 0.4395], ["C", "2i", 0.4324, 0.9623, 0.3748], ["Br", "2i", 0.0635, 0.1137, 0.6966], ["Br", "2i", 0.2138, 0.7077, 0.9406], ["Br", "2i", 0.2925, 0.3885, 0.3002], ["Br", "2i", 0.3343, 0.206, 0.9478]], "relaxed_in": "r²SCAN+rVV10", "starting_structure": "a measured one from the Crystallography Open Database", "slab": {"atoms": 150, "thickness_A": 13.7, "surface_cell": {"a": 11.47, "b": 12.43, "gamma": 96.8}}}, "ground_state": {"method": "r²SCAN+rVV10", "program": "dft", "energy_above_hull_meV_per_atom": 49, "magnetic_order": "none"}, "notes_on_the_results": {"notes": ["More than 3.5 Å below the face, neighbouring atoms move 1.4 Å against each other as the slab relaxes, so it may no longer be a piece of this crystal. So its figures are unreliable, and none is given as a value.", "The cut breaks 1.4 Pb–Br (3.03 Å) bonds per nm², besides 4.2 H–Br (2.31 to 2.46 Å) contacts, for the two new faces together."], "on_the_method": {"known_error": "None applies, since it gives no value."}}, "run_times": {"this_property": ["The learned potential PET-OMat, first guess at the structure, which DFT may not use (50 atoms): 15 s on 4 vCPUs (AMD EPYC).", "The learned potential PET-OMat, screening and relaxations of candidate slabs, 5 runs: from 9 s (at most 128 atoms) to 17 min (at most 128 atoms, 9 faces) on 16 vCPUs, summing to 44 min.", "r²SCAN+rVV10 relaxation in a fixed cell, 11 runs (cell with vacuum): from 52 s (100 atoms, 6 k-points, 7 steps) to 5.4 min (150 atoms, 4 k-points, 16 steps) on 16 vCPUs (Intel Xeon), summing to 35 min.", "r²SCAN+rVV10 single point, 21 runs: from 8 s (50 atoms, 24 k-points) to 2.5 min (250 atoms, 4 k-points, cell with vacuum) on 16 vCPUs, summing to 15 min.", "r²SCAN+rVV10 single point with band energies, 7 runs: from 8 s (50 atoms, 12 k-points, bands at 1 k-point) to 5.1 min (250 atoms, 4 k-points, bands at 14 k-points, cell with vacuum) on 16 vCPUs (Intel Xeon), summing to 19 min.", "HSE06 single point with band energies (50 atoms, 18 k-points, bands at 1 k-point): 34 s on 32 vCPUs (Intel Xeon).", "HSE06 single point, 5 runs (cell with vacuum): from 79 s to 2.6 min (both of those: 150 atoms, 2 k-points) on 16 vCPUs, summing to 9.0 min.", "Together these used 33 vCPU-hours.", "These runs were for 6 cuts of its faces together."]}}